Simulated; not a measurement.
{"formula": "SrBiO3", "space_group": "C2/m", "property": "Seebeck coefficient against doping and temperature", "of": {"carriers": "electrons"}, "method": {"name": "Boltzmann equation at a constant relaxation time, on r²SCAN's bands with spin–orbit coupling", "program": "The DFT code and BoltzTraP2 26.3.1", "known_error": "In our tests on 18 doped crystals with gaps under 1 eV in r²SCAN, it missed 76 measured coefficients by 24 μV/K in the median, and nine in ten by under 100."}, "notes": ["BoltzTraP2 interpolated the bands from 601 k-points that symmetry leaves distinct, and misses further points near the edges by about 1 meV.", "The undoped values hang on the gap, and the coefficient above all on the assumption that electrons and holes have the same relaxation time. At 300 K they hold only for a perfect crystal, since a real one's defects can outnumber so few carriers. At 300 K the coefficient can be tens of μV/K off, since the sums count no state over 18 kT from the Fermi level.", "Each mass is that of one parabolic band with as many electrons and the same conductivity or Seebeck coefficient. Those are of the electrons alone, and count the undoped crystal's own among them.", "The values without an axis are for grains of all orientations side by side. In so low a symmetry the axes are the conductivity's principal ones, which are found anew at each doping and temperature.", "While one sign of carrier conducts, the coefficient depends on how the relaxation time changes with energy, and not on its length. The second set of values has scattering in proportion to the density of states, which in doped crystals missed measurements by more, nearly always falling short, and sometimes had the wrong sign.", "Doping only moves the Fermi level in the static crystal's bands, which is crude at 10²¹ per cm³. Phonon drag and polarons are left out, and whether the crystal can be so doped or so heated isn't calculated."], "caution": "Some of these results are doubtful; see the notes after them.", "values": {"net_doping_per_cm3": [1e+18, 1e+19, 1e+20, 1e+21], "seebeck_coefficient_microvolt_per_K": {"300 K": [-376, -191, -77, -32], "600 K": [-411, -297, -140, -61], "900 K": [-163, -295, -195, -86]}, "seebeck_coefficient_with_scattering_by_density_of_states_microvolt_per_K": {"300 K": [-317, -136, -33, -2], "600 K": [-393, -217, -71, -1], "900 K": [-304, -258, -108, -8]}, "seebeck_coefficient_by_axis_microvolt_per_K": {"best conducting": {"300 K": [-373, -187, -70, -29], "600 K": [-422, -287, -131, -56], "900 K": [-206, -299, -183, -80]}, "second": {"300 K": [-378, -194, -80, -38], "600 K": [-354, -302, -146, -71], "900 K": [-31, -256, -205, -98]}, "third": {"300 K": [-382, -199, -88, -31], "600 K": [-452, -315, -153, -58], "900 K": [-264, -331, -205, -83]}}, "conductivity_over_relaxation_time_1e18_per_ohm_m_s": {"300 K": [0.079, 0.78, 7.3, 55], "600 K": [0.091, 0.75, 7.0, 53], "900 K": [0.48, 0.87, 6.6, 51]}, "conductivity_over_relaxation_time_by_axis_1e18_per_ohm_m_s": {"best conducting": {"300 K": [0.13, 1.3, 11, 69], "600 K": [0.14, 1.2, 10, 67], "900 K": [0.67, 1.3, 9.4, 64]}, "second": {"300 K": [0.058, 0.57, 5.6, 49], "600 K": [0.071, 0.56, 5.4, 48], "900 K": [0.46, 0.71, 5.3, 47]}, "third": {"300 K": [0.049, 0.49, 5.4, 46], "600 K": [0.061, 0.52, 5.4, 44], "900 K": [0.32, 0.64, 5.2, 42]}}, "undoped_seebeck_coefficient_microvolt_per_K": {"300 K": -343, "600 K": -172, "900 K": -128}, "undoped_seebeck_coefficient_with_scattering_by_density_of_states_microvolt_per_K": {"300 K": -894, "600 K": -452, "900 K": -306}, "undoped_seebeck_coefficient_by_axis_microvolt_per_K": {"best conducting": {"300 K": -483, "600 K": -244, "900 K": -176}, "second": {"300 K": 56, "600 K": 42, "900 K": 15}, "third": {"300 K": -676, "600 K": -346, "900 K": -242}}, "undoped_conductivity_over_relaxation_time_1e18_per_ohm_m_s": {"300 K": 7.6e-05, "600 K": 0.044, "900 K": 0.46}, "undoped_conductivity_over_relaxation_time_by_axis_1e18_per_ohm_m_s": {"best conducting": {"300 K": 0.00011, "600 K": 0.063, "900 K": 0.63}, "second": {"300 K": 7.4e-05, "600 K": 0.042, "900 K": 0.45}, "third": {"300 K": 4.1e-05, "600 K": 0.026, "900 K": 0.3}}, "undoped_carriers_of_each_sign_per_cm3": {"300 K": 680000000000000.0, "600 K": 4.1e+17, "900 K": 4.6e+18}, "fermi_level_above_the_conduction_band_bottom_eV": {"300 K": [-0.05, 0.03, 0.17, 0.49], "600 K": [-0.15, -0.03, 0.14, 0.48], "900 K": [-0.16, -0.1, 0.11, 0.46]}, "conductivity_mass_in_electron_masses": {"300 K": [0.36, 0.36, 0.39, 0.52], "600 K": [0.38, 0.38, 0.4, 0.53], "900 K": [0.4, 0.41, 0.42, 0.56]}, "seebeck_mass_in_electron_masses": {"300 K": [0.4, 0.41, 0.57, 1.1], "600 K": [0.49, 0.5, 0.6, 1.0], "900 K": [0.59, 0.59, 0.66, 1.0]}, "highest_power_factor_over_relaxation_time_1e10_W_per_m_K2_s": {"300 K": 5.7, "600 K": 20, "900 K": 38}, "doping_at_that_power_factor_per_cm3": {"300 K": 9e+20, "600 K": 1e+21, "900 K": 9e+20}, "seebeck_coefficient_at_that_power_factor_microvolt_per_K": {"300 K": -33, "600 K": -61, "900 K": -90}, "with_a_coefficient_of_at_least_100_microvolt_per_K": {"highest_power_factor_over_relaxation_time_1e10_W_per_m_K2_s": {"300 K": 3.9, "600 K": 15, "900 K": 37}, "doping_at_that_power_factor_per_cm3": {"300 K": 5e+19, "600 K": 2e+20, "900 K": 7e+20}, "seebeck_coefficient_at_that_power_factor_microvolt_per_K": {"300 K": -100, "600 K": -101, "900 K": -100}}, "gap_of_these_bands_eV": 0.54}, "structure": {"cell": {"a": 10.366, "b": 6.044, "c": 6.062, "beta": 124.71}, "sites": [["Sr", "4i", 0.2475, 0, 0.7265], ["Bi", "2a", 0, 0, 0], ["Bi", "2d", 0, 0.5, 0.5], ["O", "4i", 0.264, 0, 0.1539], ["O", "8j", 0.0637, 0.2569, 0.3272]], "relaxed_in": "r²SCAN", "starting_structure": "a calculated one from the Alexandria database"}, "ground_state": {"method": "r²SCAN", "program": "dft", "energy_above_hull_meV_per_atom": 19, "magnetic_order": "none"}, "notes_on_the_results": {"notes": ["The undoped crystal's own electrons and holes change the coefficient by 10 μV/K or more up to 10¹⁸ per cm³ at 600 K and up to 10¹⁹ at 900 K, and the second set's often at heavier doping and lower temperature too. Those values hang on the gap, and on giving electrons and holes the same relaxation time. r²SCAN usually makes a gap too narrow. HSE06 gives these bands a gap of 0.97 eV.", "The bands have a gap of 0.54 eV, against a gap of 0.61 eV without spin–orbit coupling.", "Within 0.3 eV of their bottom, the conduction bands have minima at the zone-boundary point k = (0, 0, 0.5) (one valley) and at the zone-boundary point k = (1, 0, −0.5) (one valley, 0.11 eV higher). Here k is in the reciprocal axes of the conventional cell. Valleys with a barrier of under 15 meV between them count as one.", "The highest power factor is sought among the dopings of 10¹⁷ to 10²¹ per cm³ that give the coefficient the carriers' own sign, and leave the Fermi level within 0.5 eV of the gap. At 600 K it is still rising at one of those limits. At 300, 600 and 900 K its coefficient is under 100 μV/K in size, so the carriers' own conduction of heat would leave a poor thermoelectric.", "The remaining notes are on the crystal's structure and ground state.", "The crystal lies 19 meV per atom above another structure of this formula, a measured one (COD 1008815) in space group P2_1/c.", "At its size, the gap in r²SCAN is typically 20 to 40% too narrow, by our tests, and can be under half the real one."]}, "run_times": {"this_property": ["r²SCAN+SOC single point with band energies, 3 runs (10 atoms, 5×5×5 k-mesh): from 21 s (bands at 76 k-points) to 36 s (bands at 268 k-points) on 16 vCPUs (AMD EPYC), summing to 86 s.", "BoltzTraP2, band interpolation and Boltzmann transport (10 atoms, 2 bands, 601 irreducible k-points): 6 s on 4 vCPUs (AMD EPYC).", "BoltzTraP2, band interpolation and search for valleys (10 atoms, 2 bands, 601 irreducible k-points): 5 s on 4 vCPUs (AMD EPYC).", "Together these used 24 vCPU-minutes."]}}